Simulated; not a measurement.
{"formula": "CsGaS3", "space_group": "P2_1/c", "property": "orbital make-up of the electronic states", "method": {"name": "r²SCAN+rVV10, with Löwdin's projections of the states", "program": "our DFT code", "known_error": "In our tests on 61 crystals, our DFT code and VASP agreed within 0.05 eV on a centre and 1 point on a share nine times in ten, but another choice of orbitals often changes a share by 10 to 60% of itself, and typically moves a centre by 0.1 eV, or by 0.3 for an early metal's d and 0.7 for a metal's p."}, "notes": ["Our DFT code projects the states on free atoms' orbitals, made orthogonal by Löwdin's method, and our own script averages over energy, so counts and shares are approximate.", "A shell's centre is the mean energy of the middle 80% of its filled states, over all its element's atoms, and its marks are the means around their 10% and 90% points. Its count includes its share of the bonds, so a formally empty shell has one too.", "Energies are from the valence-band top, and states are counted down to −17 eV. A shell may have gaps between its marks, so its centre is a mean and needn't be a level. Weight in a distant band can pull a mark far out, and the centre too.", "The shares of the highest filled and the lowest empty state are means over any states that are degenerate with them. Those within 0.3 eV can differ, since a flatter band nearby can outweigh that state.", "The rest of the states lies in shells that aren't named, such as most elements' outer s, or in no orbital, as between the atoms. Most metals' empty p shells aren't projected on, so their neighbours' counts and shares take in part of that weight.", "The empty d shell of Cs isn't projected on, so the other atoms' shares take in part of that weight.", "These states are calculated without spin–orbit coupling, which would split Cs 5p.", "The remaining notes are on the crystal's structure and ground state.", "The gap in r²SCAN+rVV10 is typically 20 to 30% too narrow, by our tests."], "structure": {"cell": {"a": 7.489, "b": 12.443, "c": 6.373, "beta": 107.95}, "sites": [["Cs", "4e", 0.2444, 0.0829, 0.2112], ["Ga", "4e", 0.3136, 0.7278, 0.3623], ["S", "4e", 0.0554, 0.6733, 0.8678], ["S", "4e", 0.1977, 0.5818, 0.1453], ["S", "4e", 0.4882, 0.6724, 0.6992]], "relaxed_in": "r²SCAN+rVV10", "starting_structure": "a calculated one from the Materials Project"}, "values": {"filled_shells": {"Cs 5p": {"electrons_per_atom": 6.0, "centre_eV": -7.83, "lower_mark_eV": -8.0, "upper_mark_eV": -7.6}, "Ga 4s": {"electrons_per_atom": 1.0, "centre_eV": -7.39, "lower_mark_eV": -13.6, "upper_mark_eV": -3.4}, "Ga 4p": {"electrons_per_atom": 1.7, "centre_eV": null, "lower_mark_eV": null, "upper_mark_eV": -1.6}, "S 3p": {"electrons_per_atom": 4.6, "centre_eV": -2.48, "lower_mark_eV": -5.9, "upper_mark_eV": -0.4}}, "shares_within_0.3_eV_of_the_valence_band_top_percent": {"S 3p": 95, "Ga 4p": 1, "the rest": 3}, "shares_within_0.3_eV_of_the_conduction_band_bottom_percent": {"S 3p": 68, "Ga 4p": 4, "Ga 4s": 2, "the rest": 26}, "shares_of_the_highest_filled_state_percent": {"S 3p": 97, "the rest": 2}, "shares_of_the_lowest_empty_state_percent": {"S 3p": 54, "Ga 4p": 5, "Ga 4s": 3, "the rest": 38}}, "ground_state": {"method": "r²SCAN+rVV10", "program": "our DFT code", "energy_above_hull_meV_per_atom": 13, "magnetic_order": "none"}, "notes_on_the_results": {"notes": ["Part of Ga 4p lies far down, among the s bands, which pull its lower mark down to −13.8 eV, and can pull its centre too, which comes out at −6.27 eV, so neither is given as a value.", "The highest energy at which Cs 5p holds most of the states is −7.65 eV, and the next band begins 1.35 eV above that."]}, "run_times": {"this_property": ["Our DFT code, r²SCAN+rVV10 single point with density of states (20 atoms, 48 k-points, 360-point k-mesh for the density of states): 47 s on 16 vCPUs (AMD EPYC)."]}}